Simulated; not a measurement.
{"formula": "BaPtCl6", "space_group": "R-3m", "property": "Bader charges", "method": {"name": "r²SCAN+rVV10, with Bader's analysis of the density", "program": "our DFT code", "known_error": "In our tests on over 100 crystals, our DFT code's and VASP's mean charges of an element differed by 0.01 e in the median, and by about 0.3 e at most, in perchlorates, where our DFT code's match a calculation with all the electrons."}, "notes": ["A Bader charge is not an oxidation state: in a salt it's usually smaller, and in an alloy it also counts how the atoms share the space.", "Our own script averages the atoms' charges, and gives any maximum of the density on a bond between two like atoms of a non-metal or metalloid to those atoms.", "The values leave out spin–orbit coupling.", "The remaining notes are on the crystal's structure and ground state.", "In our tests on compounds of Rh, Ir, Pd, Pt or Au with oxygen or a halogen, the gap in r²SCAN+rVV10 was typically 30 to 50% narrower than HSE06's, which may itself be too wide."], "caution": "The crystal's structure or ground state is in some doubt; see the notes after the results.", "structure": {"cell": {"a": 9.331, "c": 8.047}, "sites": [["Ba", "3a", 0, 0, 0], ["Pt", "3b", 0, 0, 0.5], ["Cl", "18h", 0.1157, 0.8843, 0.672]], "relaxed_in": "r²SCAN+rVV10", "starting_structure": "a calculated one, made by putting other elements into a structure from the Materials Project or the Crystallography Open Database and relaxing it with the learned potential PET-OMat"}, "values": {"mean_charges_e": {"Ba": 1.66, "Pt": 1.08, "Cl": -0.46}, "mean_basin_volumes_Å3": {"Ba": 26.6, "Pt": 14.2, "Cl": 26.9}}, "ground_state": {"method": "r²SCAN+rVV10", "program": "our DFT code", "energy_above_hull_meV_per_atom": 38, "magnetic_order": "none"}, "notes_on_the_results": {"notes": ["The remaining notes are on the crystal's structure and ground state.", "The crystal's strongest bonds, judged by their lengths, formed chains before its relaxation, and now form a three-dimensional network.", "The crystal lies 38 meV per atom above another structure of this formula, one built by analogy with a form of SrPtCl₆, in space group C2/c."]}, "run_times": {"this_property": ["Our DFT code, r²SCAN+rVV10 single point with Bader charges (8 atoms, 176 k-points): 16 s on 4 vCPUs (Intel Xeon)."]}}